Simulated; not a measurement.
{"formula": "Y4Fe3B6", "space_group": "C2/m", "property": "surface energy and work function", "of": {"face": "(0 0 1)", "terminations": ["2 Y, with Fe at 0.73 Å beneath it as cut", "Fe, with 2 Y at 1.68 Å beneath it as cut"]}, "method": {"name": "r²SCAN on a slab", "program": "dft", "known_error": "In our r²SCAN tests on four faces of Fe and Ni, work functions were 0.25 to 1.0 eV too low, and Fe's mean surface energy matched measurement; other magnets' are untested."}, "notes": ["The slab was started in the crystal's magnetic order, and no other was tried at the face.", "The surface stress is rough: in our test on one face of a metal, it went from 0.8 to 1.9 N/m with the mesh and the thickness.", "The moments are sizes, for each element's outermost atoms, however deep those lie. Each is within a sphere whose radius is about 0.4 of its atom's shortest bond, so a change in that bond at the face changes the value by that alone.", "The cut breaks 12.1 Y–Fe (3.05 to 3.31 Å), 8.0 Y–Y (3.55 Å) and 4.0 Fe–Fe (2.47 Å) bonds per nm², for the two new faces together.", "The slab's two sides differ, so its energy and stress are their means, and any pair of numbers is in the order of the terminations.", "The slab is bare and stoichiometric. A learned potential (PET-OMat) chose its cut and starting positions, from which r²SCAN relaxed it, with its middle held. A reconstruction may have been missed, and no other thickness was tried.", "The remaining notes are on the crystal's structure and ground state.", "r²SCAN puts the magnetic metals Cr, Fe and Co too low in energy beside many of their compounds, so one that has been made can seem unstable, most of all where that element is among its competing phases.", "r²SCAN can give a metal moments that are too large, or that the real one lacks, and can choose the wrong order."], "caution": "The crystal's structure or ground state is in some doubt; see the notes after the results.", "structure": {"cell": {"a": 9.312, "b": 5.346, "c": 7.526, "beta": 105.2}, "sites": [["Y", "4i", 0.2244, 0, 0.769], ["Y", "4i", 0.4444, 0, 0.2318], ["Fe", "2a", 0, 0, 0], ["Fe", "4i", 0.1279, 0, 0.3315], ["B", "4h", 0, 0.1679, 0.5], ["B", "8j", 0.1669, 0.334, 0.5013]], "relaxed_in": "r²SCAN", "starting_structure": "a calculated one from the Materials Project", "slab": {"atoms": 52, "thickness_A": 14.5, "surface_cell": {"a": 5.35, "b": 9.31, "gamma": 90.0}}}, "values": {"mean_surface_energy_J_per_m2": 1.15, "work_function_eV": [3.5, 3.42], "mean_tensile_surface_stress_averaged_over_directions_N_per_m": 0.7, "outer_atoms_move_out_from_slab_middle_A": [{"Y": -0.04}, {"Fe": -0.24}], "moment_within_spheres_of_topmost_atoms_μB": [{"Fe": 1.99}, {"Fe": 3.0}], "their_moment_within_spheres_in_the_crystal_μB": [{"Fe": 1.89}, {"Fe": 3.02}]}, "ground_state": {"method": "r²SCAN", "program": "dft", "energy_above_hull_meV_per_atom": 75, "magnetic_order": "antiferromagnetic"}, "notes_on_the_results": {"notes": ["Another cut of this face gives 1.12 J/m².", "The remaining notes are on the crystal's structure and ground state.", "The crystal's relaxation began in space group R-3m with 13 atoms in the primitive cell, and didn't keep that symmetry.", "Against the structure on which the magnetic orders were first compared, the lowest one's relaxation strains the crystal by up to 8.2% and shifts atoms by up to 0.31 Å."]}, "run_times": {"this_property": ["The learned potential PET-OMat, first guess at the structure, which DFT may not use (26 atoms): 10 s on 4 vCPUs (AMD EPYC).", "The learned potential PET-OMat, screening and relaxations of candidate slabs, 4 runs: from 1.7 min (at most 96 atoms, 1 face) to 5.2 min (at most 165 atoms, 7 faces) on 16 vCPUs (AMD EPYC), summing to 12 min.", "r²SCAN relaxation in a fixed cell, 6 runs (spin-polarised, cell with vacuum): from 96 s (52 atoms, 28 k-points, 5 steps) to 18 min (78 atoms, 20 k-points, 11 steps) on 16 vCPUs (AMD EPYC), summing to 47 min.", "r²SCAN single point, 9 runs (spin-polarised): from 2.0 min (26 atoms, 594 k-points) to 15 min (78 atoms, 42 k-points, cell with vacuum) on 16 vCPUs (AMD EPYC), summing to 59 min.", "Together these used 31 vCPU-hours.", "These runs were for 6 cuts of its faces together."]}}